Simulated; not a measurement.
{"formula": "Ni21InB20", "space_group": "Pm-3m", "property": "orbital make-up of the electronic states", "method": {"name": "r²SCAN, with Löwdin's projections of the states", "program": "our DFT code", "known_error": "In our tests on 61 crystals, our DFT code and VASP agreed within 0.05 eV on a centre and 1 point on a share nine times in ten, but another choice of orbitals often changes a share by 10 to 60% of itself, and typically moves a centre by 0.1 eV, or by 0.3 for an early metal's d and 0.7 for a metal's p."}, "notes": ["Our DFT code projects the states on free atoms' orbitals, made orthogonal by Löwdin's method, and our own script averages over energy, so counts and shares are approximate.", "A shell's centre is the mean energy of the middle 80% of its filled states, over all its element's atoms, and its marks are the means around their 10% and 90% points. Its count includes its share of the bonds, so a formally empty shell has one too.", "Energies are from the Fermi level, and states are counted down to −12 eV, or −17 for In 5s, In 5p and B 2p. A shell may have gaps between its marks, so its centre is a mean and needn't be a level. Weight in a distant band can pull a mark far out, and the centre too.", "Densities of states are of both spins, and are converged to about 5%, except beside narrow peaks and in dips. Those at the Fermi level are averaged over about 0.1 eV, so beside a steep edge they take in its tail.", "The rest of the states lies in shells that aren't named, such as most elements' outer s, or in no orbital, as between the atoms. Most metals' empty p shells aren't projected on, so their neighbours' counts and shares take in part of that weight.", "These states are calculated without spin–orbit coupling, which would split In 5p."], "values": {"filled_shells": {"Ni 3d": {"electrons_per_atom": 8.8, "centre_eV": -2.33, "lower_mark_eV": -4.8, "upper_mark_eV": -0.7}, "In 5s": {"electrons_per_atom": 1.3, "centre_eV": -6.26, "lower_mark_eV": -7.8, "upper_mark_eV": -3.5}, "In 5p": {"electrons_per_atom": 2.1, "centre_eV": -3.43, "lower_mark_eV": -6.2, "upper_mark_eV": -2.1}, "B 2p": {"electrons_per_atom": 2.8, "centre_eV": -6.01, "lower_mark_eV": -10.6, "upper_mark_eV": -1.9}}, "states_at_the_fermi_level_per_eV_per_atom": 0.4, "mean_states_per_eV_per_atom_in_ranges_from_the_fermi_level": {"−1.5 to 0 eV": 1.05, "−0.3 to 0 eV": 0.59, "0 to 0.3 eV": 0.32, "0 to 1.5 eV": 0.2}, "shares_at_the_fermi_level_percent": {"Ni 3d": 72, "B 2p": 22, "In 5s": 1, "the rest": 5}, "states_at_the_fermi_level_per_eV_per_atom_of_its_element": {"Ni 3d": 0.58, "In 5s": 0.17, "In 5p": 0.032, "B 2p": 0.19}}, "structure": {"cell": {"a": 7.114}, "sites": [["Ni", "3c", 0, 0.5, 0.5], ["Ni", "6e", 0.2677, 0, 0], ["Ni", "12j", 0.5, 0.2102, 0.2102], ["In", "1b", 0.5, 0.5, 0.5], ["B", "8g", 0.2072, 0.2072, 0.2072], ["B", "12i", 0, 0.3017, 0.3017]], "relaxed_in": "r²SCAN", "starting_structure": "a measured one from the Crystallography Open Database"}, "ground_state": {"method": "r²SCAN", "program": "our DFT code", "energy_above_hull_meV_per_atom": 5, "magnetic_order": "none"}, "notes_on_the_results": {"notes": ["Within 1.5 eV of the Fermi level the density of states, per eV and atom and averaged over about 0.1 eV, is highest (2.06) at −1.35 eV. It stays above half of that from −2.08 to −1.12 eV, which reaches beyond those 1.5 eV. Within 1.5 eV of the Fermi level it is lowest (0.11) at +0.60 eV."]}, "run_times": {"this_property": ["Our DFT code, r²SCAN single point with density of states (42 atoms, 5×5×5 k-mesh, 9×9×9 k-mesh for the density of states): 41 s on 16 vCPUs (AMD EPYC)."]}}